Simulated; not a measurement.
{"formula": "NpAsTe", "space_group": "P2_1/m", "property": "electric field gradients and quadrupole couplings", "method": {"name": "r²SCAN+rVV10", "program": "dft", "known_error": "In our tests on 74 crystals, none a known magnet or with a U, 83 quadrupole couplings lay typically 10% from the measured ones, but small ones can be far off, and in four salts with nearly degenerate d orbitals Fe's Mössbauer splittings were mostly 1.6 to 3 times too large."}, "notes": ["The gradients are for atoms at rest. Vzz is the tensor's principal value of largest size. A coupling is the size of eQVzz/h, for the isotope's tabulated quadrupole moment Q (Stone, IAEA, INDC(NDS)-0833, 2021).", "Spin–orbit coupling is left out, which can move the gradients at and beside Np and Te. In our tests it moved some heavy elements' by next to nothing, and Bi's in Bi₂Se₃ by over half.", "The gradients are those of the magnetic state, whose order, uneven filling of the orbitals or slight distortion can give a site a gradient or an asymmetry that the structure's symmetry forbids. Where it makes a site's atoms differ, the largest is given. An NQR line leaves out the hyperfine field of that order, which would split it.", "The remaining notes are on the crystal's structure and ground state.", "A partly filled 5f shell has several states in r²SCAN, and a calculation can end in one that is up to 0.1 eV per atom above the lowest, with another gap and another ranking of the magnetic orders. In our tests, r²SCAN's volumes for metals with moments on uranium, plutonium or americium ran from 6% too small to 15% too large. An order of the 5f electrons can distort a crystal far more here than it really does: in our tests it strained a cubic one by 3.5%.", "The ground state's moments on neptunium are the spins alone, without the orbital moments that spin–orbit coupling brings. The real moments on neptunium, and their order, may be quite different, and in many such metals they vanish.", "DFT can miss strong correlation in the 5f bands of neptunium, so the real states at the Fermi level may be quite different.", "r²SCAN+rVV10 can give a metal moments that are too large, or that the real one lacks, and can choose the wrong order."], "caution": "Some of these results are doubtful; see the notes after them.", "structure": {"cell": {"a": 4.162, "b": 4.134, "c": 9.082, "beta": 91.31}, "sites": [["Np", "2e", 0.239, 0.25, 0.2531], ["As", "2e", 0.7152, 0.25, 0.9994], ["Te", "2e", 0.2537, 0.25, 0.626]], "relaxed_in": "r²SCAN+rVV10", "starting_structure": "a calculated one from the Materials Project"}, "values": {"sites": {"Np": {"Vzz_1e21_V_per_m2": null}, "As": {"Vzz_1e21_V_per_m2": -31.5, "asymmetry": 0.13, "Vzz_axis": "along c", "isotope": "75As", "quadrupole_coupling_size_MHz": 237, "highest_NQR_line_MHz": 119}, "Te": {"Vzz_1e21_V_per_m2": 1.99, "asymmetry": 0.12}}}, "ground_state": {"method": "r²SCAN+rVV10", "program": "dft", "energy_above_hull_meV_per_atom": 0, "magnetic_order": "antiferromagnetic"}, "notes_on_the_results": {"notes": ["In 10²¹ V/m², Vzz comes out as +6.74 (asymmetry 0.23) at Np. That isn't given as a value, since the f shell may be partly filled, and this calculation can't be relied on for which of its orbitals are filled.", "By Löwdin's projections, As's p orbital along the axis of Vzz holds 1.39 electrons, and the two across it 0.99 each on average. These counts move charge from anions to cations, so they compare only between sites with like neighbours, and to about 0.03 electron. In our tests such counts followed large changes of a gradient, but not always those of about 10%.", "At Te, a coarser mesh of k-points may change the gradient by up to a quarter, or by 0.04 × 10²¹ V/m² where it is small.", "The remaining notes are on the crystal's structure and ground state.", "The crystal's relaxation began in space group P4/nmm with 6 atoms in the primitive cell, and didn't keep that symmetry."]}, "run_times": {"this_property": ["r²SCAN+rVV10 single point with electric field gradients, 2 runs (12 atoms, spin-polarised): 10 min (300 k-points) and 45 min (616 k-points) on 32 vCPUs (AMD EPYC).", "r²SCAN+rVV10 single point (12 atoms, 300 k-points, spin-polarised): 15 min on 32 vCPUs (AMD EPYC).", "Together these used 37 vCPU-hours."]}}